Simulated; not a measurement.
{"formula": "CaAu5", "space_group": "F-43m", "property": "shifts of the vibrations at Γ with pressure", "method": {"name": "harmonic modes at Γ, from force constants by perturbation theory in r²SCAN, in cells with 2% less and more volume, with the shape and atoms relaxed", "program": "Our DFT code, with our own scripts for the modes and their slopes", "known_error": "In our only test on a metal, Sb, the slope was nearly twice the measured one, while in 14 insulators without moments, half of 62 measured slopes, all under 10 cm⁻¹ per GPa, were met within 0.4."}, "notes": ["A Grüneisen parameter is −d ln ν/d ln V, and a slope is that times the frequency over the bulk modulus, both at zero pressure and 0 K.", "Under 50 cm⁻¹ neither a Grüneisen parameter nor a slope counts as a value, since a small error in the forces can change them much.", "In our tests, two codes' Grüneisen parameters differed by up to 0.15 for lines above 170 cm⁻¹, and mostly by up to 0.4 for those from 90 to 150, and none under 90 was compared. For a line near 90 cm⁻¹ that pressure softens fast, they were −5.9 and −4.4.", "In our tests on 20 non-magnetic metals in r²SCAN, 1.5 times the k-points along each axis changed the highest line's Grüneisen parameter by 3% or less in 18, and by 10 and 14% in the other two.", "The k-points can move a metal's low modes far: in our tests a denser mesh raised one by half in one metal, and made a large imaginary one real in another.", "The values leave out spin–orbit coupling."], "caution": "Some of these results are doubtful; see the notes after them.", "values": {"highest_mode_slope_cm-1_per_GPa": 4.5, "highest_mode_gruneisen_parameter": 2.35, "least_gruneisen_parameter_of_modes_from_50_cm-1": 2.35, "modes": [{"frequency_cm-1": 33, "symmetry": "T1", "allowed_in": "neither Raman nor infrared", "gruneisen_parameter": null, "slope_cm-1_per_GPa": null, "kinetic_energy_and_motion": "Au 100%"}, {"frequency_cm-1": 39, "symmetry": "T2", "allowed_in": "Raman and infrared", "gruneisen_parameter": null, "slope_cm-1_per_GPa": null, "kinetic_energy_and_motion": "Au 100%"}, {"frequency_cm-1": 98, "symmetry": "E", "allowed_in": "Raman", "gruneisen_parameter": 3.5, "slope_cm-1_per_GPa": 3.0, "kinetic_energy_and_motion": "Au 100%"}, {"frequency_cm-1": 133, "symmetry": "T2", "allowed_in": "Raman and infrared", "gruneisen_parameter": 2.6, "slope_cm-1_per_GPa": 3.0, "kinetic_energy_and_motion": "Au 53%, Ca 47%"}, {"frequency_cm-1": 154, "symmetry": "T2", "allowed_in": "Raman and infrared", "gruneisen_parameter": 2.7, "slope_cm-1_per_GPa": 3.6, "kinetic_energy_and_motion": "Au 51%, Ca 49%"}, {"frequency_cm-1": 218, "symmetry": "A1", "allowed_in": "Raman", "gruneisen_parameter": 2.35, "slope_cm-1_per_GPa": 4.5, "kinetic_energy_and_motion": "Au 100%"}], "bulk_modulus_GPa": 114}, "structure": {"cell": {"a": 7.794}, "sites": [["Ca", "4a", 0, 0, 0], ["Au", "4c", 0.25, 0.25, 0.25], ["Au", "16e", 0.6247, 0.6247, 0.6247]], "relaxed_in": "r²SCAN", "starting_structure": "a calculated one from the Materials Project"}, "ground_state": {"method": "r²SCAN", "program": "our DFT code", "energy_above_hull_meV_per_atom": 1, "magnetic_order": "none"}, "notes_on_the_results": {"notes": ["If it's really a metal, free electrons largely hide the infrared lines.", "A separate calculation of its harmonic spectrum, by frozen waves, found no imaginary mode at its own wavevectors.", "The remaining notes are on the crystal's structure and ground state.", "Only estimates put some other structures of this formula higher, so one may still be lower. They rest partly on a stored DFT result in VASP's r²SCAN+rVV10, shifted by a fit to the scale of our DFT code's r²SCAN, and partly on a structure that a learned potential relaxed, and DFT didn't."]}, "run_times": {"this_property": ["Our DFT code, r²SCAN relaxation in a fixed cell, 3 runs (6 atoms, 9×9×9 k-mesh): from 15 s (2 steps) to 18 s (3 steps) on 4 vCPUs (AMD EPYC), summing to 49 s.", "Our DFT code, r²SCAN DFPT Γ-point phonons with their ground state, 3 runs (6 atoms, 9×9×9 k-mesh): 3.4 to 4.4 min each on 16 vCPUs (AMD EPYC), summing to 12 min.", "Together these used 3.2 vCPU-hours."]}}